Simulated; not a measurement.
{"formula": "SiH3Te", "space_group": "P-1", "property": "band gap", "method": {"name": "HSE06, without phonons or spin–orbit coupling, but for the values that name the coupling", "program": "dft", "known_error": "In our tests on 27 semiconductors to which it gave under 1 eV, HSE06 missed the measured gap by 0.2 eV on average."}, "notes": ["HSE06's band edges were sought on its k-mesh, at points where the ground state's bands lie at or near their edges, and where its own levels pointed to a narrower gap. So a place that symmetry doesn't fix is usually taken from those bands, and is only rough.", "The change that spin–orbit coupling makes to the gap is from HSE06 made self-consistent with it.", "Coordinates of k are in the reciprocal axes of the conventional cell."], "caution": "The crystal's structure or ground state is in some doubt; see the notes after the results.", "values": {"band_gap_eV": 0.53, "gap_type": "indirect, but nearly direct", "valence_top_at": "near k = (−0.13, 0.5, 0.3)", "conduction_bottom_at": "near k = (0.18, 0.5, 0.37)", "least_direct_gap_eV": 0.55, "least_direct_gap_at": "near k = (−0.12, 0.5, 0.42)", "band_gap_with_spin_orbit_eV": 0.52, "least_direct_gap_with_spin_orbit_eV": 0.54}, "structure": {"cell": {"a": 4.547, "b": 5.762, "c": 7.038, "alpha": 88.21, "beta": 86.15, "gamma": 88.5}, "sites": [["Si", "2i", 0.1855, 0.2421, 0.3044], ["H", "2i", 0.1406, 0.7418, 0.6918], ["H", "2i", 0.2785, 0.0163, 0.3915], ["H", "2i", 0.2982, 0.4372, 0.4093], ["Te", "2i", 0.4128, 0.2624, 0.9699]], "relaxed_in": "r²SCAN+rVV10", "starting_structure": "a calculated one from the Alexandria database"}, "ground_state": {"method": "r²SCAN+rVV10", "program": "dft", "energy_above_hull_meV_per_atom": 51, "band_gap_eV": 0.33, "band_gap_with_spin_orbit_eV": 0.33, "magnetic_order": "none"}, "notes_on_the_results": {"notes": ["The coupling changes the ground state's gap by at most a third, and on average narrows its direct gaps by under a third of the least one, so the bands are taken not to be inverted by it.", "The remaining notes are on the crystal's structure and ground state.", "The crystal's relaxation began in space group P1 with 10 atoms in the primitive cell, and ended within 0.03 Å of the higher symmetry of space group P-1.", "Started from a learned potential's guess instead, DFT relaxes the crystal into another form, with space group P-1 and 17.83 Å³ per atom, which is 4 meV per atom lower."]}, "run_times": {"this_property": ["HSE06 single point with band energies, 3 runs (10 atoms): from 18 s (40 k-points, bands at 6 k-points) to 26 s (90 k-points, bands at 8 k-points) on 16 vCPUs (Intel Xeon), summing to 64 s.", "HSE06+SOC single point with band energies (10 atoms, 64 k-points, bands at 5 k-points): 3.6 min on 16 vCPUs (Intel Xeon).", "Together these used 75 vCPU-minutes."]}}